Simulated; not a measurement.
{"formula": "MnWO4", "space_group": "P2/c", "property": "relaxed structure and ground state", "method": {"name": "revPBE", "program": "dft", "in_general": "The crystal is relaxed with density functional theory in a plane-wave PAW code, using revPBE, a GGA functional, with spin. DFT starts from a learned potential's guess (PET-MAD or PET-OMat) where that lies near the starting structure, and from the starting structure too where the guess goes far. A few collinear magnetic orders are tried wherever a moment survives, and the relaxation keeps the starting symmetry unless such an order lowers it. All this is at 0 K, for perfectly ordered crystals, without zero-point energy, spin–orbit coupling, a Hubbard U or long-range dispersion forces."}, "structure": {"cell": {"a": 4.85, "b": 5.899, "c": 5.039, "beta": 91.25}, "sites": [["Mn", "2e", 0, 0.1821, 0.25], ["W", "2f", 0.5, 0.6774, 0.25], ["O", "4g", 0.2471, 0.1316, 0.6016], ["O", "4g", 0.2887, 0.3943, 0.0591]], "relaxed_in": "revPBE", "starting_structure": "a measured one from the Crystallography Open Database", "before_relaxation": {"space_group": "P2/c", "cell": {"a": 4.828, "b": 5.761, "c": 4.997, "beta": 91.14}, "sites": [["Mn", "2e", 0, 0.1849, 0.25], ["W", "2f", 0.5, 0.68, 0.25], ["O", "4g", 0.25, 0.125, 0.608], ["O", "4g", 0.289, 0.398, 0.059]]}}, "values": {"volume_Å3_per_atom": 12.01, "density_g_per_cm3": 6.98, "formation_energy_eV_per_atom": -1.851, "band_gap_eV": 1.56, "least_direct_gap_eV": 1.65, "magnetic_order": "antiferromagnetic", "net_spin_moment_μB_per_formula_unit": 0.0, "largest_atomic_spin_moment_μB": 4.04}, "measured": ["Measured at an unlisted temperature: a = 4.828 Å, b = 5.761 Å, c = 4.997 Å and β = 91.14° (Zeitschrift für Kristallographie 207, 193, 1993; COD 9013908). The relaxed volume is 3.7% larger. In the measured cell, the relaxed fractional coordinates put every atom within 0.06 Å of its measured place."], "notes_on_the_results": {"notes": ["Relaxed MnWO₄: space group P2/c, 12 atoms in the primitive cell, 12.01 Å³ per atom, 6.98 g/cm³", "Neighbours: Mn has 6 O (2 at 2.12, 2 at 2.14 and 2 at 2.34 Å) [MnO₆ octahedron, uneven bonds, angles 75 to 108°]. W has 6 O (2 at 1.81, 2 at 1.93 and 2 at 2.17 Å) [WO₆ octahedron, uneven bonds, angles 74 to 103°]. O1 has 1 W at 1.81 Å and 2 Mn at 2.14 and 2.34 Å. O2 has 2 W at 1.93 and 2.17 Å and 1 Mn at 2.12 Å. The shortest W–W distance is 3.28 Å, Mn–Mn 3.31 Å and Mn–W 3.56 Å.", "Formation energy: −1.851 eV per atom, from α-Mn (space group I-43m, taken as ferrimagnetic, unlike the real metal), bcc W (space group Im-3m) and O₂ molecules.", "Magnetism: antiferromagnetic, with no net moment. Spins are opposed in half of the Mn–Mn pairs at 3.31 Å and in half at 4.52 Å. The moments within atomic spheres, whose radii are about 0.4 of each atom's shortest bond and so grow with it, are Mn ±4.04 μB.", "This is the lowest state found from 14 collinear starts. On the structure relaxed from parallel spins, rougher runs with fewer k-points give the states these energies in meV per Mn, by the share of Mn–Mn pairs that are opposed: this order (half at 3.34 Å and half at 4.86 Å), −27; none at 3.34 Å and all at 4.86 Å, −25; half at 3.34 Å and none at 4.86 Å, −23; all at 3.34 Å and all at 4.86 Å, −22; parallel, 0. With each relaxed and with the full k-points, this state lies 28 meV per Mn below parallel spins. The list leaves out further states, from −22 up.", "Band gap (revPBE): 1.56 eV, indirect. The least direct gap is 1.65 eV. That is in the zone of the magnetic cell, which is 4 times as large as the crystal's primitive cell and folds its bands."]}, "run_times": {"this_calculation": ["revPBE single point, 22 runs (spin-polarised): from 8 s (12 atoms, 48 k-points, light settings) to 41 s (12 atoms, 256 k-points) on 4 vCPUs (Intel Xeon), summing to 5.4 min.", "revPBE single point, 2 runs (spin-polarised): 13 s (24 atoms, 128 k-points) and 43 s (48 atoms, 64 k-points) on 16 vCPUs (Intel Xeon).", "revPBE relaxation, 3 runs (spin-polarised): from 23 s (24 atoms, 36 k-points, 6 steps) to 3.1 min (48 atoms, 18 k-points, 7 steps) on 16 vCPUs (Intel Xeon), summing to 4.2 min.", "revPBE single point with band energies, 3 runs (48 atoms, 64 k-points, spin-polarised): from 69 s (bands at 17 k-points) to 3.9 min (bands at 49 k-points) on 16 vCPUs (Intel Xeon), summing to 8.8 min.", "Together these used 4.1 vCPU-hours."]}}